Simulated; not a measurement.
{"material": "amorphous Si₇₉P₂₁ oxide", "nominal_atomic_percent": {"O": 67.79, "P": 6.76, "Si": 25.44}, "how_its_cells_were_made": "The learned potential PET-MAD-S 1.6 cooled 6 melts of about 99 atoms (starting temperature 4400 to 4500 K) at 96 to 99 K/ps, with its pressure corrected to DFT's, to 45% of their starting temperature, and then to 300 K in a few ps. VASP, in r²SCAN+rVV10 without spin, then relaxed each glass's atoms and volume at 0 K. Springs kept the hot anions from pairing. So fast a quench leaves more disorder than a real glass has, and the composition may really crystallise or unmix.", "cell": "Number 5 of 6. One cell's values scatter about the glass's.", "atoms_in_the_cell": {"O": 70, "P": 8, "Si": 25}, "structure": {"method": "A learned potential's quench, last relaxed in r²SCAN+rVV10 by our DFT code.", "cubic_cell_side_angstrom": 11.348, "positions_angstrom": {"O": [[6.49, 10.36, 8.05], [8.39, 0.4, 9.42], [7.59, 8.47, 3.63], [0.97, 9.01, 4.83], [5.59, 3.36, 7.29], [11.15, 7.17, 0.89], [1.36, 0.38, 1.36], [0.17, 0.2, 4.51], [9.95, 1.99, 3.8], [8.98, 11.16, 4.58], [3.65, 2.66, 10.07], [5.17, 8.09, 4.38], [8.96, 9.54, 8.08], [0.43, 0.23, 9.5], [4.36, 5.07, 8.94], [8.63, 6.13, 7.23], [11.01, 10.14, 0.13], [7.7, 2.69, 8.24], [10.14, 8.58, 3.37], [11.02, 5.47, 5.89], [6.24, 5.88, 3.69], [11.13, 10.33, 6.81], [1.92, 2.91, 0.65], [4.23, 3.6, 4.11], [3.71, 6.16, 4.0], [10.76, 4.37, 3.51], [6.52, 10.34, 4.97], [10.35, 11.28, 2.38], [2.07, 9.79, 10.56], [3.26, 2.02, 6.12], [5.44, 0.98, 9.08], [6.76, 1.34, 6.38], [5.83, 2.47, 2.41], [7.71, 3.64, 5.86], [0.67, 6.74, 3.67], [11.33, 9.02, 9.07], [8.82, 7.39, 10.78], [3.15, 0.44, 8.2], [7.57, 3.56, 1.16], [10.12, 2.97, 1.53], [10.2, 1.97, 8.32], [9.13, 6.64, 4.7], [4.03, 6.54, 10.92], [8.75, 6.75, 2.01], [3.68, 4.95, 6.36], [1.11, 1.5, 7.25], [9.51, 5.08, 0.15], [10.48, 7.83, 6.78], [5.97, 5.96, 7.12], [7.1, 8.11, 6.27], [1.78, 4.54, 4.6], [0.99, 9.33, 2.33], [2.32, 4.92, 10.32], [4.72, 11.05, 6.59], [6.41, 7.49, 11.35], [4.76, 7.22, 2.07], [3.97, 0.26, 11.14], [5.12, 1.04, 4.33], [7.53, 9.45, 10.28], [0.83, 2.45, 2.88], [4.3, 9.06, 0.35], [9.02, 2.67, 10.53], [1.03, 2.79, 9.55], [2.21, 11.05, 5.98], [2.64, 6.96, 8.82], [7.09, 7.39, 8.93], [4.35, 9.83, 9.2], [5.17, 4.41, 0.86], [3.32, 1.68, 2.56], [5.92, 2.13, 11.32]], "P": [[7.0, 2.82, 6.83], [10.76, 2.98, 2.91], [6.04, 3.25, 1.08], [3.27, 5.97, 9.67], [5.08, 6.75, 3.54], [2.57, 0.98, 6.88], [7.48, 7.91, 10.33], [10.11, 0.35, 3.87]], "Si": [[4.58, 2.21, 3.42], [7.82, 10.35, 8.88], [0.27, 10.55, 1.56], [1.93, 1.81, 1.8], [0.38, 1.6, 8.68], [3.64, 10.08, 10.62], [2.24, 3.3, 10.47], [10.48, 9.15, 7.7], [4.83, 7.57, 0.5], [6.61, 8.76, 4.86], [5.8, 0.28, 5.56], [0.55, 10.09, 10.12], [9.02, 3.62, 0.45], [0.79, 10.43, 5.56], [8.82, 1.92, 9.12], [4.91, 11.02, 8.21], [0.42, 5.36, 4.46], [9.73, 6.63, 0.69], [4.72, 1.51, 10.39], [4.88, 4.83, 7.41], [8.88, 7.56, 3.39], [9.8, 6.51, 6.16], [3.37, 4.76, 4.8], [7.21, 6.91, 7.34], [0.38, 8.33, 3.46]]}}, "density": {"method": "The volume that VASP's r²SCAN+rVV10 gave after the learned potential's quench.", "known_error": "It was 4% from the measured density (root mean square) in 45 oxide glasses and dense films.", "g_per_cm3": 2.35}, "thermal_conductivity": {"method": "Calculated by the harmonic theory of Allen and Feldman, in r²SCAN+rVV10 without spin, by our plane-wave PAW DFT code. That relaxed the cell's atoms again at its volume, to 0.003 eV/Å, and found its force constants by perturbation theory, at 500 eV and Γ. They were interpolated to 4×4×4 wavevectors, with the long-ranged forces of the Born charges. A mode's diffusivity sums its couplings to the others by the heat flux, and we gave that sum's delta function a Gaussian's standard deviation of 1.5 meV, which is four spacings of the lower half of the modes. The modes have Bose–Einstein statistics, and the structure is frozen at every temperature. Anharmonicity, the long free paths of sound waves, any electrons' heat and a film's interfaces are left out.", "known_error": "It usually reads low, and it failed its check on films. For about 55 bulk oxide glasses at room temperature, it gave a median 0.8 of the measured value, and 0.65 to 1.1 for eight in ten. About a quarter of those were measured as diffusivities, which we multiplied by our own heat capacities. For 19 oxide and nitride films the median was 0.8 too, but that range was 0.5 to 1.6, and it predicted the changes between one laboratory's films no better than assuming none. In–Zn and In–Ga–Zn oxides read 0.45 to 0.75, and no oxide of Hf or Zr could be checked. Other temperatures are nearly unchecked, and the cold values can be much lower still, as Si₃N₄'s was at 100 K.", "at_300_k_w_per_m_k": 0.961, "along_x_y_and_z_at_300_k_w_per_m_k": [0.932, 0.925, 1.03], "by_temperature_w_per_m_k": {"100 K": 0.494, "150 K": 0.677, "200 K": 0.803, "250 K": 0.894, "300 K": 0.961, "400 K": 1.05, "500 K": 1.11, "600 K": 1.15}}, "dielectric_response": {"method": "Perturbation theory in r²SCAN+rVV10 by our DFT code, on a shifted 2×2×2 mesh, with the ions' part from the harmonic modes at Γ. One soft mode can dominate that part in a cell.", "known_error": "These weren't themselves checked against measurements. In 356 oxide cells both constants were a median 2% above those of a method in VASP, whose static constant erred by about 25% against measured oxides. That one was 1.6 to 1.8 times too high for five of nine films with much La or Zr, and only 0.4 to 0.6 of the four highest measured constants, those of Nb₂O₅, SrTa₂O₆, LaLuO₃ and a bismuth borate.", "electronic_dielectric_constant": 2.22, "static_dielectric_constant": 4.48, "mean_born_charges_e": {"O": -1.6, "P": 3.49, "Si": 3.35}}, "run_times": ["r²SCAN+rVV10 relaxation, perturbation theory with a field and Allen–Feldman sums in our DFT code (103 atoms): 427 s on 16 vCPUs (AMD EPYC)."]}